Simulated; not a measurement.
{"series": "Loss of Me from MCpMe2 as a radical, in the gas", "what_changes": "the central atom, M", "about": "These values are gathered from the members' own records, and the series may have further members that aren't given here. A pair of members is compared in the methods that have both. The methods disagree on it if two put it in opposite orders, each by more than any stated margin, and it's otherwise too close to tell if one is within that margin. Signs are counted likewise. A percentage is null where the mean size is within the margin. Agreement between methods doesn't show that they're right.", "quantities": [{"quantity": "the reaction's enthalpy at 298 K, in kJ/mol", "methods_and_checks": ["Single points, in Gaussian bases, on PBE0-D3(BJ) structures, with shared vibrational and spin–orbit terms. CCSD(T) is in a triple-zeta basis, with MP2's correction to quadruple zeta. A member may never have been made. The check that follows covers only the members that are marked as within it. On 36 measured main-group bond enthalpies (nearly all to H, halogens or alkyls, and none of them to Ga or In), ωB97M-V is off by a mean of 10 kJ/mol (3.1%), and passes the marks that were set beforehand."], "members": [{"member": "BCpMe2", "ωB97M-V": 399.1, "PBE0-D3(BJ)": 377.7, "r²SCAN-D4": 365.1, "ωB97M(2)": 406.0, "CCSD(T)": 403.2}, {"member": "AlCpMe2", "ωB97M-V": 333.2, "PBE0-D3(BJ)": 310.3, "r²SCAN-D4": 296.7, "ωB97M(2)": 328.5, "CCSD(T)": 321.1}, {"member": "GaCpMe2", "ωB97M-V": 306.4, "PBE0-D3(BJ)": 300.4, "r²SCAN-D4": 285.5, "ωB97M(2)": 312.0, "CCSD(T)": 309.1}, {"member": "InCpMe2", "ωB97M-V": 253.5, "PBE0-D3(BJ)": 242.1, "r²SCAN-D4": 221.5, "ωB97M(2)": 253.0, "CCSD(T)": 245.0}], "agreement": {"margin": 4.0, "all methods": {"on_each_member's_sign": {"agree": 4, "disagree": 0}, "on_each_pair's_order": {"agree": 6, "disagree": 0}}, "PBE0-D3(BJ) against ωB97M-V": {"on_each_member's_sign": {"agree": 4, "disagree": 0}, "on_each_pair's_order": {"agree": 6, "disagree": 0}, "mean_difference": -15.4, "mean_absolute_difference_as_percent_of_the_mean_size": 4.8, "mean_absolute_difference_in_changes_between_members_as_percent_of_their_mean_size": 13.1}, "r²SCAN-D4 against ωB97M-V": {"on_each_member's_sign": {"agree": 4, "disagree": 0}, "on_each_pair's_order": {"agree": 6, "disagree": 0}, "mean_difference": -30.8, "mean_absolute_difference_as_percent_of_the_mean_size": 9.5, "mean_absolute_difference_in_changes_between_members_as_percent_of_their_mean_size": 10.5}, "ωB97M(2) against ωB97M-V": {"on_each_member's_sign": {"agree": 4, "disagree": 0}, "on_each_pair's_order": {"agree": 6, "disagree": 0}, "mean_difference": 1.83, "mean_absolute_difference_as_percent_of_the_mean_size": 1.4, "mean_absolute_difference_in_changes_between_members_as_percent_of_their_mean_size": 8.8}, "CCSD(T) against ωB97M-V": {"on_each_member's_sign": {"agree": 4, "disagree": 0}, "on_each_pair's_order": {"agree": 6, "disagree": 0}, "mean_difference": -3.45, "mean_absolute_difference_as_percent_of_the_mean_size": 2.1, "mean_absolute_difference_in_changes_between_members_as_percent_of_their_mean_size": 12.9}}}, {"quantity": "the length of the bond that breaks, in Å", "methods_and_checks": ["Relaxed in PBE0-D3(BJ), in the DFT code. On 33 measured gas-phase bond lengths, PBE0-D3(BJ) is off by a mean of 0.009 Å (0.5%), and passes the marks that were set beforehand."], "members": [{"member": "BCpMe2", "PBE0-D3(BJ)": 1.569}, {"member": "AlCpMe2", "PBE0-D3(BJ)": 1.971}, {"member": "GaCpMe2", "PBE0-D3(BJ)": 1.963}, {"member": "InCpMe2", "PBE0-D3(BJ)": 2.157}]}]}